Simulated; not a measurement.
{"formula": "Zr6MoIn5", "space_group": "P2/m", "property": "Bader charges", "method": {"name": "r²SCAN, with Bader's analysis of the density", "program": "our DFT code", "known_error": "In our tests on over 100 crystals, our DFT code's and VASP's mean charges of an element differed by 0.01 e in the median, and by about 0.3 e at most, in perchlorates, where our DFT code's match a calculation with all the electrons."}, "notes": ["A Bader charge is not an oxidation state: in a salt it's usually smaller, and in an alloy it also counts how the atoms share the space.", "Our own script averages the atoms' charges, and gives any maximum of the density on a bond between two like atoms of a non-metal or metalloid to those atoms.", "Electrons between the atoms, as in an electride, count as an atom's unless the density has a maximum there."], "structure": {"cell": {"a": 5.288, "b": 6.377, "c": 7.63, "beta": 94.26}, "sites": [["Zr", "2i", 0, 0.2438, 0], ["Zr", "4o", 0.3484, 0.2437, 0.6794], ["Mo", "1d", 0.5, 0, 0], ["In", "1e", 0.5, 0.5, 0], ["In", "2m", 0.1657, 0, 0.3319], ["In", "2n", 0.1582, 0.5, 0.3419]], "relaxed_in": "r²SCAN", "starting_structure": "a calculated one from the Alexandria database"}, "values": {"mean_charges_e": {"Zr": 0.97, "Mo": -1.11, "In": -0.94}, "mean_basin_volumes_Å3": {"Zr": 17.6, "Mo": 24.8, "In": 25.2}}, "ground_state": {"method": "r²SCAN", "program": "our DFT code", "energy_above_hull_meV_per_atom": 46, "magnetic_order": "none"}, "run_times": {"this_property": ["Our DFT code, r²SCAN single point with Bader charges (12 atoms, 350 k-points): 18 s on 16 vCPUs (AMD EPYC)."]}}